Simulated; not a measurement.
{"formula": "Rb2Tl2Se2S", "space_group": "C2/m", "property": "spin–orbit splittings at the band edges", "method": {"name": "r²SCAN with spin–orbit coupling", "program": "dft", "known_error": "In our tests on 11 semiconductors with no atom heavier than tellurium, r²SCAN's split-off energies were typically 5% under the measured ones (in Carrier and Wei, arXiv:cond-mat/0403409), while its gaps are usually too narrow, and its spin splittings have had only one test against measurement (Sakano et al., arXiv:1205.3005)."}, "notes": ["The bands, and so the gap, were made self-consistent with spin–orbit coupling, with no atom moved.", "The crystal has an inversion, which with time reversal keeps every level twofold, so no band's spins are split.", "Coordinates of k are in the reciprocal axes of the conventional cell."], "caution": "The crystal's structure or ground state is in some doubt; see the notes after the results.", "values": {"r²SCAN_gap_without_the_coupling_eV": 0.32, "r²SCAN_gap_with_the_coupling_eV": 0.31, "valence_top_at": "near k = (0.17, 0.18, 0.34)", "conduction_bottom_at": "near k = (0.33, 0, 0.08)", "valence_spin_splitting_meV": 0, "valence_spin_splitting_coefficient_α_eV_Å": 0, "conduction_spin_splitting_meV": 0, "conduction_spin_splitting_coefficient_α_eV_Å": 0}, "structure": {"cell": {"a": 15.14, "b": 4.353, "c": 8.549, "beta": 121.61}, "sites": [["Rb", "4i", 0.4589, 0, 0.2421], ["Tl", "4i", 0.1936, 0, 0.2814], ["Se", "4i", 0.1613, 0, 0.5971], ["S", "2a", 0, 0, 0]], "relaxed_in": "r²SCAN+rVV10", "starting_structure": "a calculated one from the Alexandria database"}, "ground_state": {"method": "r²SCAN+rVV10", "program": "dft", "energy_above_hull_meV_per_atom": 59, "magnetic_order": "none"}, "notes_on_the_results": {"notes": ["Without the coupling, neither edge is a threefold level that lies clear of the other bands, so no split-off energy is given.", "The remaining notes are on the crystal's structure and ground state.", "In r²SCAN+rVV10, a gap as narrow as this crystal's is often half the real one, or less."]}, "run_times": {"this_property": ["r²SCAN single point, 2 runs (7 atoms): 8 s (48 k-points) and 20 s (189 k-points) on 4 vCPUs (Intel Xeon).", "r²SCAN single point with band energies (7 atoms, 96 k-points, bands at 170 k-points): 7 s on 16 vCPUs (Intel Xeon).", "r²SCAN single point with band energies, 3 runs (7 atoms, 96 k-points): from 16 s (bands at 37 k-points) to 16 s (bands at 10 k-points) on 4 vCPUs (Intel Xeon), summing to 48 s.", "r²SCAN+SOC single point with band energies (7 atoms, 72 k-points, with a search for the band edges over many further k-points): 17 s on 16 vCPUs (Intel Xeon).", "Together these used 11 vCPU-minutes."]}}